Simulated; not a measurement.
{"what": "The least recoil energy that knocks HfBr off a surface, as in sputtering and in the ion step of plasma atomic layer etching", "surface": "amorphous HfO₂ with 6.7 OH per nm², then modified (OH replaced by Br: 6 in the cell, or 5.0 per nm²)", "kick": "It's given to the group HfBr, led by its Hf, along the outward normal. All its atoms get the same velocity, whereas a real collision usually hits one. Of a recoil of the Hf alone, only 69% would be the motion of the group as a whole, so its threshold could be quite different.", "series": "Other records change the material, its ending, the modifier, its coverage, the kicked atoms or the angle.", "method": "Born–Oppenheimer molecular dynamics in plane-wave PAW DFT, with r²SCAN in VASP, a cutoff of 400 eV and no dipole correction. It has Γ alone, Gaussian smearing of 0.08 eV, whose free energy it follows, and the PAW files Br, H, Hf_pv and O.", "search": "The kicked atoms are given one common velocity, and the rest start still, at 0 K. Velocity Verlet moves them on VASP's forces, with no thermostat and a time step that keeps each move under about 0.1 Å. As bonds stretch, the electrons are solved again from spin-polarised starts, and a lower state is taken. A trial near the threshold then goes back to about where that state became the lower. The energy that it still gains is added to the outward motion of the kicked atoms and their ligands. A trial ends once the leading atom has turned back, or has come clear, with whatever it carries, by 2.5 Å more than the covalent radii's sum and at least 4 Å, or by 0.8 Å less once it's over the whole slab and pulled by under 0.2 eV/Å. One that does neither in 1.6 ps or 700 steps, or that nears the slab's next image, counts as not leaving. One that is clear counts as leaving if it has energy to spare. That is its kinetic energy along the normal, less the binding that remains and the numerical drift of the total energy, of which a hot molecule, or one with atoms that weren't kicked, is charged only its rise's share. The binding comes from the slab and the fragment calculated apart, each neutral and as it stands. Kicks are tried until one that takes it off and one that doesn't lie within 6%. That assumes that a stronger kick never does less, which can fail where the atom runs into others or can take them with it.", "limits": "This is one site and one direction, and counts only the first flight. What leaves is taken to be neutral, and the electrons stay in their lowest state that was found. Their total spin is free to change, which a real flight may be too quick for, and would then cost more. There are no vibrations, which would spread the threshold, and no spin–orbit coupling, which would lower it for a heavy open-shell atom. It isn't the ion energy at which sputtering begins, since an ion passes on only part of its energy, and that has to be turned outwards.", "check_against_measurements": "Three thresholds in r²SCAN were checked against electron-beam damage. A threshold's largest part is the energy to free an atom, which was checked by 24 elements' cohesive energies, without zero-point or spin–orbit terms. In r²SCAN those are a mean of 0.36 eV (6%) off, and the differences between elements 0.51 eV (25%), of which 94% have the right sign. The three thresholds meet the marks that were set beforehand, and those differences miss theirs, of 20%. Neither check has a surface of this sort, so it's unchecked.", "slab": "Hf₂₈Br₆H₈O₅₇, over 119 Å². The slab was cut from a glass that the learned potential PET-MAD-S 1.6 quenched from the melt, and that r²SCAN+rVV10 relaxed to zero stress. Its lower part is held, and carries three split water molecules. That potential placed the water, and annealed the slab, and r²SCAN+rVV10 then chose among several forms. Of the surface before its modification: This is one patch of 1.2 nm² of one glass, whose sites differ from each other and from other patches'. The modified layer is the lowest, in r²SCAN+rVV10 in our DFT code, of those that learned potentials proposed after 6,835 trial structures. A plasma leaves a layer that is less ordered, and often thicker. Its lattice is r²SCAN+rVV10's, from our DFT code. Its free atoms were relaxed in r²SCAN in VASP, to a largest force of 0.03 eV/Å.", "threshold_in_r²SCAN": {"no_threshold": "The search was stopped unfinished, for want of computing time. A kick of 12.13 eV took the Hf off, as HfBr₂O(OH). One of 10.99 eV didn't."}, "the_kicked_atoms": {"about": "In r²SCAN, before the kick. Bonds are judged by distance, up to 1.25 times the covalent radii's sum, but none is counted between a compound's cations, and only one for an H on a non-metal. Bader's charges scatter by about 0.1 e between like atoms.", "kicked_mass_Da": 258.4, "depth_of_the_Hf_under_the_highest_atom_Å": 2.44, "bonds_to_the_rest_Å": {"Hf–O": [1.92, 2.06, 2.15], "Hf–Br": [2.75, 2.9]}, "bonds_within_the_group_Å": {"Hf–Br": [2.51]}, "Bader_charges_e": {"the_kicked_Hf": 2.47, "the_whole_group": 1.87, "mean_of_the_atoms_that_hold_it": {"Br": -0.62, "O": -1.3}}, "the_slab's_gap_on_these_k_points_eV": 4.01}, "frozen_removal_energy": {"about": "The energy to take the kicked atoms far away with every atom frozen, theirs and the slab's, as single points on the r²SCAN structure. The slab and the free atoms are each neutral, and each the lowest that a few starting spins led to. The other methods start from r²SCAN's electronic states, and only rVV10 has long-range dispersion. Nothing relaxes, so it's more than a desorption energy.", "eV": {"r²SCAN": 18.23, "r²SCAN+rVV10": 18.55, "PBEsol": 17.98, "RPBE": 16.13, "HSE06": 18.32}, "the_methods": "agree that it costs energy", "spread_eV": 2.42, "spread_%_of_r²SCAN's": 13.3, "moments_in_r²SCAN_μB": {"free HfBr": 1, "the slab that is left": 3.0}}, "trials_in_r²SCAN": [{"kick_eV": 9.957, "outcome": "the Hf turned back", "after_fs": 289, "steps_calculated": 193, "highest_rise_of_the_group's_centre_Å": 2.57, "drift_of_the_total_energy_%_of_the_kick": 3.4}, {"kick_eV": 10.99, "outcome": "the Hf turned back", "after_fs": 529, "steps_calculated": 353, "highest_rise_of_the_group's_centre_Å": 3.52, "drift_of_the_total_energy_%_of_the_kick": 6.3}, {"kick_eV": 12.13, "outcome": "HfBr₂O(OH) leaves", "after_fs": 453, "steps_calculated": 303, "highest_rise_of_the_group's_centre_Å": 5.08, "kinetic_energy_along_the_normal_eV": 0.95, "binding_that_remains_eV": 0.76, "spare_eV": 0.13, "gained_by_changes_of_spin_state_eV": 0.01, "drift_of_the_total_energy_%_of_the_kick": 2.6}, {"kick_eV": 14.78, "outcome": "HfBr₂O(OH) leaves", "after_fs": 329, "steps_calculated": 228, "highest_rise_of_the_group's_centre_Å": 5.47, "kinetic_energy_along_the_normal_eV": 2.74, "binding_that_remains_eV": 0.73, "spare_eV": 1.89, "gained_by_changes_of_spin_state_eV": 0.04, "drift_of_the_total_energy_%_of_the_kick": 2.9}, {"kick_eV": 16.53, "outcome": "HfBr₂O(OH) leaves", "after_fs": 315, "steps_calculated": 226, "highest_rise_of_the_group's_centre_Å": 6.02, "kinetic_energy_along_the_normal_eV": 3.67, "binding_that_remains_eV": 1.09, "spare_eV": 2.45, "gained_by_changes_of_spin_state_eV": 0.04, "drift_of_the_total_energy_%_of_the_kick": 2.9}, {"kick_eV": 25.82, "outcome": "HfBrO(OH) leaves", "after_fs": 210, "steps_calculated": 156, "highest_rise_of_the_group's_centre_Å": 6.3, "kinetic_energy_along_the_normal_eV": 10.43, "binding_that_remains_eV": 0.3, "spare_eV": 9.93, "drift_of_the_total_energy_%_of_the_kick": 1.7}], "the_slowest_flight_that_left": {"about": "In r²SCAN, after the kick of 12.13 eV. The rise, the kinetic energy and the pull are along the normal, for the centre of mass of the kicked atoms with any ligands that hung on them, less any that have broken away. Their moment is that within the PAW spheres, which hold only part of it.", "columns": ["fs", "rise_Å", "kinetic_energy_eV", "the_cell's_potential_energy_eV", "pull_back_eV_per_Å", "moment_μB"], "rows": [[17.8, 0.52, 10.57, 1.28, 5.03, 0.0], [37.3, 1.03, 7.6, 3.43, 6.23, 0.0], [59.8, 1.51, 4.84, 5.49, 5.08, 0.0], [89.8, 2.01, 2.76, 6.87, 3.71, 0.0], [130.3, 2.51, 1.76, 8.66, 0.68, 0.0], [176.8, 3.01, 1.39, 9.05, 1.45, 0.0], [230.8, 3.5, 0.91, 8.7, 0.58, 0.0], [292.3, 4.0, 0.94, 9.42, 0.17, 0.0], [362.71, 4.5, 0.51, 9.13, -0.18, 0.03], [442.16, 5.01, 0.67, 9.42, -0.1, 0.06]], "hardest_pull_eV_per_Å": 6.23, "at_a_rise_of_Å": 1.03, "as_HfBr₂O(OH)_comes_clear": {"angle_from_the_normal_deg": 20, "kinetic_energy_of_its_sideways_motion_eV": 0.13, "kinetic_energy_of_its_rotation_and_vibration_eV": 0.87, "kinetic_energy_of_the_slab_eV": 1.17, "largest_move_of_an_atom_of_the_slab_Å": 3.81}}, "tests_of_the_method": {"The frozen removal energy in r²SCAN on a shifted 2×2 mesh": {"eV": 18.28, "difference_eV": 0.05, "difference_%": 0.3}}, "structure": {"about": "In Å, with atoms counted from 0.", "cell": [[11.045, 0.0, 0.0], [-0.301, 10.819, 0.0], [0.0, 0.0, 27.8]], "symbols": ["O", "O", "O", "Hf", "Hf", "O", "O", "O", "Hf", "O", "Hf", "Hf", "O", "O", "O", "O", "O", "Hf", "O", "Hf", "Hf", "O", "O", "O", "O", "O", "O", "Hf", "O", "O", "Hf", "O", "Hf", "Hf", "O", "Hf", "O", "O", "O", "Hf", "O", "H", "H", "O", "H", "H", "O", "H", "H", "O", "Hf", "O", "O", "O", "O", "O", "Hf", "Hf", "O", "O", "Hf", "O", "O", "Hf", "O", "O", "O", "O", "Hf", "O", "Hf", "O", "Hf", "O", "O", "O", "O", "Hf", "O", "Hf", "O", "Hf", "Hf", "O", "O", "O", "Hf", "O", "O", "O", "Hf", "H", "H", "Br", "Br", "Br", "Br", "Br", "Br"], "positions": [[4.261, 1.958, 4.916], [9.528, 8.735, 4.066], [10.165, 4.413, 4.75], [1.026, 4.792, 4.981], [-0.088, 9.996, 4.558], [4.146, 7.474, 2.655], [6.901, 8.256, 4.61], [1.971, 3.436, 3.627], [3.057, 7.979, 4.209], [5.046, 4.194, 6.951], [2.333, 1.742, 4.914], [5.618, 2.347, 6.356], [9.872, 0.572, 5.287], [7.57, 2.533, 5.751], [1.544, 9.102, 3.87], [0.983, 5.385, 6.872], [2.018, 6.307, 4.3], [8.725, 8.243, 5.782], [9.403, 6.454, 6.39], [8.717, 4.309, 6.109], [5.617, 9.168, 6.042], [10.53, 9.066, 6.431], [4.279, 2.08, 8.061], [5.564, 0.263, 6.567], [1.72, 0.124, 5.932], [3.958, 7.954, 6.117], [6.887, 7.56, 6.973], [8.797, 1.012, 6.78], [7.66, 9.826, 6.836], [9.74, 2.813, 7.216], [-0.152, 6.857, 7.828], [7.726, 4.499, 7.956], [0.732, 10.249, 7.7], [0.517, 3.438, 7.92], [1.548, 3.061, 6.13], [6.206, 5.764, 7.69], [1.466, 8.172, 7.661], [6.846, 1.814, 8.203], [5.192, 9.052, 8.168], [3.387, 7.977, 8.179], [6.962, 5.309, 5.578], [6.879, 6.044, 4.958], [6.892, 8.544, 3.691], [1.034, 0.885, 3.479], [0.503, 1.544, 3.021], [2.618, 3.776, 3.006], [4.565, 9.685, 4.312], [4.377, 10.627, 4.22], [3.936, 6.808, 2.0], [4.175, 6.142, 8.397], [4.044, 3.925, 8.782], [9.383, 8.097, 8.794], [9.974, 0.171, 8.228], [10.333, 5.079, 8.684], [5.781, 4.345, 9.603], [2.819, 10.199, 8.578], [5.158, 0.302, 8.661], [7.37, 8.706, 8.748], [1.007, 1.47, 8.319], [3.781, 2.95, 10.758], [7.431, 3.191, 9.571], [-0.011, 3.12, 10.035], [0.42, 6.944, 9.939], [4.783, 5.355, 13.331], [6.733, 6.888, 9.429], [0.443, 9.909, 9.695], [4.395, 0.316, 10.588], [6.653, 10.426, 9.568], [10.752, 1.057, 9.941], [8.293, 4.765, 10.718], [10.336, 5.087, 10.696], [8.83, 1.748, 10.18], [2.242, 10.142, 10.702], [2.099, 4.035, 9.178], [6.523, 1.899, 11.025], [7.935, 8.678, 10.886], [3.028, 8.172, 10.236], [10.166, 8.588, 10.73], [6.274, 6.332, 12.628], [7.576, 6.623, 11.223], [5.677, 3.545, 12.914], [7.934, 0.232, 11.153], [4.8, 1.764, 11.972], [1.555, 1.169, 11.037], [9.589, 10.52, 11.283], [1.159, 5.101, 11.566], [1.799, 3.203, 11.099], [9.566, 6.806, 11.638], [3.784, 5.826, 11.492], [0.955, 8.696, 11.817], [1.928, 6.98, 11.418], [4.403, 6.045, 10.774], [6.643, 3.558, 12.831], [-0.786, 3.251, 12.882], [5.378, 5.415, 15.766], [6.885, 0.166, 13.525], [3.403, -0.229, 13.293], [2.87, 3.207, 13.666], [2.653, 6.941, 14.027]], "held_atoms": [0, 1, 2, 3, 4, 5, 6, 7, 8, 9, 10, 11, 12, 13, 14, 15, 16, 17, 18, 19, 20, 21, 22, 23, 24, 25, 26, 27, 28, 29, 30, 31, 32, 33, 34, 35, 36, 37, 38, 39, 40, 41, 42, 43, 44, 45, 46, 47, 48], "kicked_atoms": [63, 94], "direction_of_the_kick": [0, 0, 1], "moves_of_over_0.2_Å_by_the_end_of_the_trial_at_12.13_eV": {"Hf 63": [1.2, -0.26, 5.33], "O 75": [-0.15, -0.21, 0.08], "O 78": [1.23, -0.59, 5.26], "O 80": [0.73, 0.1, 6.89], "O 85": [0.21, 0.1, -0.28], "O 88": [-1.02, 0.94, 1.81], "O 89": [-0.2, -0.04, 0.13], "Hf 90": [-0.03, 0.11, 0.23], "H 91": [-1.73, 0.29, 3.39], "H 92": [0.17, -0.43, 7.67], "Br 93": [0.65, 0.13, 0.1], "Br 94": [-0.02, 1.48, 4.54], "Br 96": [0.04, -0.29, -0.06], "Br 97": [0.34, -0.13, -0.08], "Br 98": [1.89, -1.07, 2.71]}}, "run_times": ["r²SCAN relaxation in VASP (99 atoms): 842 s on 16 vCPUs (AMD EPYC).", "single point in VASP (r²SCAN), 8 runs (93 to 99 atoms): 312 to 2,240 s each on 16 vCPUs (AMD EPYC, Intel Xeon).", "single points of a free atom or molecule in VASP, in several spin states (r²SCAN), 5 runs (2 to 6 atoms): 156 to 423 s each on 16 vCPUs (AMD EPYC, Intel Xeon).", "a leg of a r²SCAN trajectory in VASP, 43 runs (99 atoms): 535 to 8,655 s each on 16 vCPUs (AMD EPYC, Intel Xeon).", "single points in VASP (r²SCAN, r²SCAN+rVV10, PBEsol, RPBE), 2 runs (97 to 99 atoms): 376 to 1,236 s each on 16 vCPUs (AMD EPYC).", "single points of a free atom or molecule in VASP, in several spin states (r²SCAN, r²SCAN+rVV10, PBEsol, RPBE) (2 atoms): 156 s on 16 vCPUs (AMD EPYC).", "r²SCAN single point in VASP, with Bader's charges by critic2 (99 atoms): 239 s on 16 vCPUs (AMD EPYC).", "single points in VASP (r²SCAN, HSE06), 2 runs (97 to 99 atoms): 973 to 3,689 s each on 16 vCPUs (AMD EPYC).", "single points of a free atom or molecule in VASP, in several spin states (r²SCAN, HSE06) (2 atoms): 241 s on 16 vCPUs (AMD EPYC)."]}